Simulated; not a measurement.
{"formula": "Ca2IrPtSn4", "space_group": "Amm2", "property": "orbital make-up of the electronic states", "method": {"name": "r²SCAN, with Löwdin's projections of the states", "program": "our DFT code", "known_error": "In our tests on 61 crystals, our DFT code and VASP agreed within 0.05 eV on a centre and 1 point on a share nine times in ten, but another choice of orbitals often changes a share by 10 to 60% of itself, and typically moves a centre by 0.1 eV, or by 0.3 for an early metal's d and 0.7 for a metal's p."}, "notes": ["Our DFT code projects the states on free atoms' orbitals, made orthogonal by Löwdin's method, and our own script averages over energy, so counts and shares are approximate.", "A shell's centre is the mean energy of the middle 80% of its filled states, over all its element's atoms, and its marks are the means around their 10% and 90% points. Its count includes its share of the bonds, so a formally empty shell has one too.", "Energies are from the Fermi level, and states are counted down to −12 eV, or −17 for Sn 5s and Sn 5p. A shell may have gaps between its marks, so its centre is a mean and needn't be a level. Weight in a distant band can pull a mark far out, and the centre too.", "Densities of states are of both spins, and are converged to about 5%, except beside narrow peaks and in dips. Those at the Fermi level are averaged over about 0.1 eV, so beside a steep edge they take in its tail.", "The rest of the states lies in shells that aren't named, such as most elements' outer s, or in no orbital, as between the atoms. Most metals' empty p shells aren't projected on, so their neighbours' counts and shares take in part of that weight.", "The empty d shell of Ca is projected on for the shares, and not for the counts.", "The d shell of Ca is wide enough to take in part of the neighbours' states, so its weight at the Fermi level can be too high.", "These states are calculated without spin–orbit coupling, which would split Ir 5d, Pt 5d and Sn 5p."], "structure": {"cell": {"a": 7.609, "b": 4.348, "c": 10.933}, "sites": [["Ca", "2a", 0, 0, 0], ["Ca", "2b", 0.5, 0, 0.136], ["Ir", "2a", 0, 0, 0.2777], ["Pt", "2b", 0.5, 0, 0.858], ["Sn", "4c", 0.2011, 0, 0.7117], ["Sn", "4c", 0.2931, 0, 0.4241]], "relaxed_in": "r²SCAN", "starting_structure": "a calculated one from the Open Quantum Materials Database"}, "values": {"filled_shells": {"Ir 5d": {"electrons_per_atom": 8.3, "centre_eV": -2.74, "lower_mark_eV": -4.6, "upper_mark_eV": -1.2}, "Pt 5d": {"electrons_per_atom": 9.1, "centre_eV": -3.84, "lower_mark_eV": -5.3, "upper_mark_eV": -2.3}, "Sn 5s": {"electrons_per_atom": 1.5, "centre_eV": -7.77, "lower_mark_eV": -10.2, "upper_mark_eV": -2.6}, "Sn 5p": {"electrons_per_atom": 3.0, "centre_eV": -3.37, "lower_mark_eV": -7.1, "upper_mark_eV": -0.8}}, "states_at_the_fermi_level_per_eV_per_atom": 0.35, "mean_states_per_eV_per_atom_in_ranges_from_the_fermi_level": {"−1.5 to 0 eV": 0.43, "−0.3 to 0 eV": 0.35, "0 to 0.3 eV": 0.3, "0 to 1.5 eV": 0.34}, "shares_at_the_fermi_level_percent": {"Sn 5p": 40, "Ir 5d": 16, "Ca 3d": 16, "Sn 5s": 12, "Pt 5d": 7, "the rest": 8}, "states_at_the_fermi_level_per_eV_per_atom_of_its_element": {"Ca 3d": 0.22, "Ir 5d": 0.44, "Pt 5d": 0.21, "Sn 5s": 0.085, "Sn 5p": 0.28}}, "ground_state": {"method": "r²SCAN", "program": "our DFT code", "energy_above_hull_meV_per_atom": 1, "magnetic_order": "none"}, "notes_on_the_results": {"notes": ["Within 1.5 eV of the Fermi level the density of states, per eV and atom and averaged over about 0.1 eV, is highest (0.59) at the lower end of that range. Within 1.5 eV of the Fermi level it is lowest (0.27) at +0.95 eV."]}, "run_times": {"this_property": ["Our DFT code, r²SCAN single point with density of states, 2 runs (8 atoms, 405 k-points, 2,304-point k-mesh for the density of states): 44 to 54 s each on 16 vCPUs (AMD EPYC).", "Of these, the runs added for the analysis of the shells (methods run: r²SCAN) used 14 vCPU-minutes.", "Of these, the runs added for the analysis of the Fermi level (methods run: r²SCAN) used 12 vCPU-minutes.", "A calculation may also rest on runs that weren't added for it."]}}